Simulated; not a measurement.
{"formula": "LaCrO4Cl", "space_group": "C2/m", "property": "Bader charges", "method": {"name": "r²SCAN, with Bader's analysis of the density", "program": "our DFT code", "known_error": "In our tests on over 100 crystals, our DFT code's and VASP's mean charges of an element differed by 0.01 e in the median, and by about 0.3 e at most, in perchlorates, where our DFT code's match a calculation with all the electrons."}, "notes": ["Sites are numbered by element in the order of the structure's list, and are given only where an element's atoms differ by 0.05 e or more.", "A Bader charge is not an oxidation state: in a salt it's usually smaller, and in an alloy it also counts how the atoms share the space.", "Our own script averages the atoms' charges, and gives any maximum of the density on a bond between two like atoms of a non-metal or metalloid to those atoms.", "The remaining notes are on the crystal's structure and ground state.", "The gap in r²SCAN is typically 20 to 30% too narrow, by our tests."], "values": {"mean_charges_e": {"La": 2.26, "Cr": 2.22, "Cl": -0.71, "O": -0.94}, "charges_of_unlike_sites_e": {"O1": -0.88, "O2": -0.88, "O3": -1.01}, "mean_basin_volumes_Å3": {"La": 18.6, "Cr": 7.2, "Cl": 31.6, "O": 16.6}}, "structure": {"cell": {"a": 10.295, "b": 7.448, "c": 6.84, "beta": 104.2}, "sites": [["La", "4i", 0.2257, 0, 0.1276], ["Cr", "4i", 0.3631, 0, 0.7373], ["Cl", "4i", 0.0216, 0, 0.7603], ["O", "4i", 0.2863, 0, 0.501], ["O", "4i", 0.477, 0, 0.2388], ["O", "8j", 0.1821, 0.3253, 0.1421]], "relaxed_in": "r²SCAN", "starting_structure": "a calculated one from the Alexandria database"}, "ground_state": {"method": "r²SCAN", "program": "our DFT code", "energy_above_hull_meV_per_atom": 0, "magnetic_order": "none"}, "notes_on_the_results": {"notes": ["The basins leave out 2% of the cell, where the density is under 0.001 electrons per bohr³."]}, "run_times": {"this_property": ["Our DFT code, r²SCAN single point with Bader charges (14 atoms, 160 k-points): 37 s on 4 vCPUs (Intel Xeon)."]}}